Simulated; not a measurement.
{"material": "amorphous SiO₂/largely crystalline HfO₂ with an oxide layer of 50% Ge and 50% Nb", "family": "dipole layers between amorphous silica and largely crystalline hafnia", "design": {"dopant": "Nb", "codopant": "Ge", "share": 50}, "added_cations_1e14_per_cm2": {"Ge": 3.63, "Nb": 3.63}, "method": "Learned potentials made this structure. NEP89 quenched the two films, and PET-MAD relaxed them, and then, with every mass set to 25 u, melted the middle of the stack at 5000 K, held it at 3200 K for 4.5 ps, cooled it to 1400 K in 9 ps and then to 100 K, and relaxed it. r²SCAN at 500 eV (PAW, Γ point, dipole correction) then relaxed it for up to 12 steps, towards 0.12 eV/Å. Atoms tagged 0 stayed where the potentials put them, and those tagged 2 moved as one body. The undoped stacks' and crystalline oxides' values were calculated beforehand in the DFT code, with the same PAW files. A threshold shift is the vacuum step of a blank, which is the same stack with a layer of HfO₂, less this stack's.", "check_against_measurements": "This method missed its check: for six elements, differences between mean shifts were 0.32 V off, where 0.25 was allowed and predicting no change gives 0.44. That supports a large change's direction, and not its size. The other quantities are unchecked. No measured shift was compared for Ge. No measured shift was compared for Nb.", "limits": "There is no silicon channel, gate metal or fixed charge, and the layer was put at the interface by hand. The potentials have no explicit long-range electrostatics. PET-MAD's energies favour large dipoles more than r²SCAN's do, so it probably exaggerates differences between layers. The slab's free faces can set its gap. The melt's height is fixed by an assumed volume for each oxide, which the added thickness mostly repeats.", "note": "This is one small glass. Its step scatters from glass to glass by 0.6 to 1.2 V, depending on the layer, so only the mean of many is a prediction. A state's shares are as the DFT code divides it among the atoms, and another division would give other shares.", "zero_of_the_shifts": "The blank only adds HfO₂ to HfO₂, which should shift nothing, yet its vacuum step lies 0.26 ± 0.05 V from that of the stack with no layer, for an unknown cause. So the zero of these shifts is unsure by about that much, and those from the blank were mostly more negative than the measured ones. This layer's mean shift is negative from the blank and positive from the stack with no layer, so the calculation doesn't show which way it moves a threshold.", "threshold_shift_of_all_cells_V": {"mean": -0.135, "standard_error": 0.064, "cells": 125, "mean_from_the_stack_with_no_layer": 0.124}, "r2SCAN": {"vacuum_step_hafnia_less_silica_eV": -2.333, "slab_gap_eV": 2.208, "highest_filled_state_shares": {"Si": 0.04, "O": 0.95, "Hf": 0.0, "Nb": 0.0, "Ge": 0.01}, "lowest_empty_state_shares": {"Si": 0.0, "O": 0.31, "Hf": 0.05, "Nb": 0.63, "Ge": 0.0}, "threshold_shift_V": 0.191, "largest_force_left_eV_per_angstrom": 0.08, "dopants": {"Ge": {"effective_coordination_number": 4.23, "oxygen_bond_angstrom": 1.765, "share_of_its_oxygens_on_Si": 0.59, "share_of_its_oxygens_on_Hf": 0.29}, "Nb": {"effective_coordination_number": 4.54, "oxygen_bond_angstrom": 1.899, "share_of_its_oxygens_on_Si": 0.28, "share_of_its_oxygens_on_Hf": 0.44}}, "Si_O_Si_bridges": 39, "oxygens_on_one_Si": 18, "O_O_bonds": 0}, "structure_from_the_learned_potentials": {"cell_angstrom": [10.5, 10.5, 30.0], "elements": "Si Si O O O Si O Si Si O O Si O O Si O O O O O O Si O O Si Si Si Si O O O Si O O O O Si O Si O O O O O Si O O O Si O O Si O Si O O Si O O O Si O Si O O O O O Si O Si O Hf O Hf O O O O O O O O O Hf Hf Hf Hf O O O O O O O Hf Hf Hf O O O O O Hf Hf O O O O Hf O Hf O O O Hf O Hf Hf O Hf O O Hf O O O O Hf Hf Hf O Hf O O O O O Hf O Hf O O O O Nb O O O O O Ge O O Nb O Nb O O O O O O Ge O Ge Nb O O Ge", "tags": "11010011101110000100101101000010011000100000001101111100010111110011101111111111112121212122211211222122222122221212212212121221212111212111122211111111111111111111111111", "positions_angstrom": [[3.818, 0.066, 16.979], [5.628, 8.515, 10.466], [6.332, 1.3, 5.479], [4.605, 4.832, 12.826], [5.314, 8.679, 8.686], [4.929, 1.329, 6.332], [5.113, 2.39, 11.748], [7.393, 5.258, 9.978], [4.938, 5.042, 16.004], [9.841, 3.925, 7.206], [6.326, 4.573, 10.945], [9.162, 0.632, 12.995], [0.663, 3.577, 11.864], [1.359, 10.039, 5.725], [8.41, 9.022, 7.673], [3.289, 8.158, 5.906], [5.456, 6.79, 6.702], [3.913, 7.377, 13.164], [3.045, 9.826, 7.918], [9.927, 9.384, 7.244], [3.848, 6.185, 10.722], [8.284, 3.799, 7.667], [2.717, 2.481, 10.79], [8.093, 10.222, 13.862], [10.483, 0.13, 6.37], [7.989, 7.139, 11.865], [7.74, 1.018, 6.253], [6.879, 6.454, 7.396], [4.402, 2.863, 6.412], [0.426, 1.409, 7.24], [8.759, 0.595, 11.406], [3.821, 6.833, 6.685], [3.861, 0.31, 5.642], [3.315, 0.495, 18.464], [7.699, 5.257, 18.6], [8.003, 7.577, 7.068], [0.567, 2.962, 7.632], [3.082, 6.84, 8.163], [1.47, 3.468, 10.457], [7.867, 2.301, 7.24], [8.279, 9.181, 9.265], [9.19, 0.723, 5.499], [6.716, 6.516, 9.016], [3.444, 5.372, 6.058], [4.472, 10.071, 8.692], [1.948, 3.514, 7.058], [2.15, 5.475, 12.801], [4.166, 0.481, 9.995], [2.856, 9.693, 6.288], [2.683, 9.291, 14.221], [8.548, 6.023, 10.826], [3.185, 5.678, 9.337], [4.205, 8.758, 11.149], [1.199, 4.242, 13.249], [8.104, 3.951, 9.259], [0.556, 2.949, 9.25], [3.469, 4.04, 7.008], [8.75, 8.556, 11.695], [7.447, 10.14, 7.035], [3.84, 6.267, 15.817], [5.699, 3.819, 12.225], [3.529, 0.432, 12.494], [3.623, 6.033, 12.361], [1.964, 3.116, 14.171], [3.98, 4.497, 8.513], [5.157, 0.792, 7.866], [1.842, 4.963, 9.89], [6.516, 9.851, 10.846], [3.878, 1.422, 11.26], [7.414, 4.981, 6.972], [8.123, 9.743, 10.768], [6.435, 7.393, 11.383], [7.648, 6.505, 20.372], [7.81, 7.812, 18.728], [7.532, 1.27, 20.37], [2.464, 5.331, 20.455], [7.654, 10.271, 18.824], [0.506, 10.387, 18.876], [5.373, 9.514, 14.004], [0.331, 9.638, 16.045], [5.709, 5.508, 20.352], [9.281, 2.66, 20.817], [2.324, 9.598, 24.513], [5.68, 0.2, 20.144], [2.322, 2.914, 22.987], [5.907, 3.894, 19.14], [5.821, 8.163, 22.993], [9.407, 9.199, 19.286], [4.072, 6.76, 22.507], [5.865, 2.62, 20.878], [9.323, 9.594, 24.518], [7.572, 9.282, 22.7], [2.321, 1.538, 24.46], [4.507, 3.646, 15.309], [4.083, 2.977, 19.098], [4.074, 0.249, 24.085], [2.178, 9.202, 19.171], [9.32, 3.896, 19.139], [2.322, 6.788, 24.463], [0.572, 9.282, 22.697], [0.575, 6.761, 22.506], [7.557, 2.674, 18.899], [0.572, 4.032, 22.695], [5.822, 2.915, 22.987], [7.573, 0.248, 24.086], [2.32, 4.347, 24.514], [7.571, 6.762, 22.507], [3.025, 6.704, 18.469], [4.071, 1.511, 22.503], [7.573, 5.498, 24.086], [0.575, 1.51, 22.502], [9.322, 2.914, 22.987], [2.286, 3.593, 16.993], [5.824, 4.343, 24.516], [4.201, 8.694, 19.473], [4.072, 5.498, 24.088], [7.574, 1.51, 22.503], [7.486, 6.619, 16.869], [0.573, 5.498, 24.085], [9.323, 6.785, 24.46], [0.55, 1.261, 20.413], [4.073, 4.032, 22.699], [2.242, 7.875, 20.862], [9.322, 8.164, 22.991], [5.105, 4.809, 17.598], [4.076, 9.284, 22.696], [9.322, 1.534, 24.456], [9.286, 7.878, 20.856], [2.324, 8.164, 22.99], [3.949, 1.374, 20.349], [0.573, 0.249, 24.083], [9.301, 5.322, 20.631], [3.959, 6.718, 20.343], [0.511, 7.903, 18.953], [5.822, 9.592, 24.521], [5.4, 10.187, 16.989], [9.323, 4.345, 24.514], [2.304, 0.081, 20.689], [2.108, 3.827, 18.94], [9.282, 0.12, 20.719], [0.629, 6.445, 20.347], [5.824, 1.532, 24.455], [7.573, 4.032, 22.697], [5.82, 6.783, 24.462], [7.398, 8.539, 16.02], [6.706, 9.986, 15.152], [0.146, 0.056, 13.165], [0.477, 5.104, 18.798], [9.215, 6.473, 16.013], [3.064, 9.011, 17.003], [9.128, 2.078, 13.73], [3.878, 7.394, 17.131], [5.578, 7.584, 17.653], [10.388, 4.797, 14.05], [7.819, 2.885, 14.841], [0.258, 7.589, 13.886], [6.071, 9.074, 19.014], [0.445, 2.606, 18.885], [2.217, 2.626, 20.779], [8.509, 3.706, 16.247], [3.324, 1.124, 15.86], [6.167, 8.031, 20.718], [8.187, 6.584, 13.37], [9.645, 6.345, 14.339], [6.8, 3.628, 13.411], [3.919, 9.188, 12.898], [0.85, 9.304, 14.416], [6.923, 1.407, 15.55], [6.396, 5.593, 15.575], [2.952, 2.85, 15.59]]}, "structure_after_r2SCAN": {"cell_angstrom": [10.5, 10.5, 30.0], "elements": "Si Si O O O Si O Si Si O O Si O O Si O O O O O O Si O O Si Si Si Si O O O Si O O O O Si O Si O O O O O Si O O O Si O O Si O Si O O Si O O O Si O Si O O O O O Si O Si O Hf O Hf O O O O O O O O O Hf Hf Hf Hf O O O O O O O Hf Hf Hf O O O O O Hf Hf O O O O Hf O Hf O O O Hf O Hf Hf O Hf O O Hf O O O O Hf Hf Hf O Hf O O O O O Hf O Hf O O O O Nb O O O O O Ge O O Nb O Nb O O O O O O Ge O Ge Nb O O Ge", "tags": "11010011101110000100101101000010011000100000001101111100010111110011101111111111112121212122211211222122222122221212212212121221212111212111122211111111111111111111111111", "positions_angstrom": [[3.396, 0.0, 16.69], [5.553, 8.504, 10.433], [6.332, 1.3, 5.479], [4.548, 4.856, 12.816], [5.314, 8.679, 8.686], [4.929, 1.329, 6.332], [5.036, 2.375, 11.796], [7.357, 5.235, 9.978], [4.559, 4.967, 15.741], [9.841, 3.925, 7.206], [6.27, 4.531, 10.92], [9.001, 0.663, 12.946], [0.467, 3.701, 11.737], [1.359, 10.039, 5.725], [8.41, 9.022, 7.673], [3.289, 8.158, 5.906], [5.456, 6.79, 6.702], [3.832, 7.404, 13.067], [3.045, 9.826, 7.918], [9.927, 9.384, 7.244], [3.813, 6.156, 10.704], [8.284, 3.799, 7.667], [2.667, 2.592, 10.833], [7.907, 10.269, 13.789], [10.483, 0.13, 6.37], [7.864, 7.158, 11.857], [7.74, 1.018, 6.253], [6.879, 6.454, 7.396], [4.402, 2.863, 6.412], [0.426, 1.409, 7.24], [8.615, 0.646, 11.362], [3.821, 6.833, 6.685], [3.861, 0.31, 5.642], [2.818, 0.465, 18.134], [7.123, 5.272, 18.28], [8.003, 7.577, 7.068], [0.567, 2.962, 7.632], [3.082, 6.84, 8.163], [1.415, 3.541, 10.434], [7.867, 2.301, 7.24], [8.279, 9.181, 9.265], [9.19, 0.723, 5.499], [6.716, 6.516, 9.016], [3.444, 5.372, 6.058], [4.472, 10.071, 8.692], [1.948, 3.514, 7.058], [2.056, 5.477, 12.765], [4.12, 0.542, 9.96], [2.856, 9.693, 6.288], [2.495, 9.256, 14.061], [8.464, 6.011, 10.881], [3.163, 5.676, 9.311], [4.091, 8.771, 11.028], [1.003, 4.299, 13.136], [8.104, 3.951, 9.259], [0.556, 2.949, 9.25], [3.469, 4.04, 7.008], [8.638, 8.57, 11.7], [7.447, 10.14, 7.035], [3.478, 6.193, 15.473], [5.627, 3.818, 12.214], [3.35, 0.438, 12.403], [3.54, 6.03, 12.326], [1.672, 3.053, 13.943], [3.98, 4.497, 8.513], [5.157, 0.792, 7.866], [1.788, 5.014, 9.833], [6.434, 9.839, 10.824], [3.788, 1.46, 11.227], [7.414, 4.981, 6.972], [8.04, 9.754, 10.742], [6.319, 7.385, 11.366], [7.13, 6.472, 20.065], [7.302, 7.813, 18.46], [7.024, 1.284, 20.039], [1.935, 5.334, 20.133], [7.155, 10.274, 18.525], [-0.024, 10.386, 18.582], [5.187, 9.578, 13.854], [0.141, 9.785, 15.899], [5.178, 5.512, 20.065], [8.751, 2.64, 20.43], [1.787, 9.582, 24.177], [5.153, 0.191, 19.811], [1.785, 2.898, 22.652], [5.376, 3.893, 18.865], [5.284, 8.147, 22.657], [8.891, 9.203, 19.004], [3.535, 6.743, 22.171], [5.343, 2.6, 20.569], [8.786, 9.578, 24.182], [7.034, 9.265, 22.364], [1.784, 1.522, 24.124], [4.184, 3.529, 15.105], [3.563, 2.959, 18.81], [3.537, 0.232, 23.749], [1.654, 9.198, 18.825], [8.815, 3.864, 18.605], [1.785, 6.772, 24.127], [0.035, 9.265, 22.361], [0.038, 6.744, 22.17], [6.988, 2.667, 18.567], [0.035, 4.015, 22.359], [5.285, 2.899, 22.652], [7.036, 0.231, 23.75], [1.783, 4.33, 24.178], [7.034, 6.745, 22.171], [2.543, 6.649, 18.116], [3.534, 1.494, 22.168], [7.036, 5.482, 23.75], [0.038, 1.493, 22.166], [8.785, 2.898, 22.651], [1.861, 3.548, 16.696], [5.286, 4.326, 24.181], [3.686, 8.669, 19.138], [3.535, 5.482, 23.752], [7.036, 1.494, 22.167], [7.065, 6.645, 16.639], [0.036, 5.481, 23.749], [8.786, 6.769, 24.124], [0.013, 1.276, 20.077], [3.536, 4.016, 22.363], [1.712, 7.873, 20.518], [8.785, 8.148, 22.656], [4.55, 4.799, 17.344], [3.538, 9.268, 22.36], [8.785, 1.518, 24.12], [8.771, 7.858, 20.545], [1.786, 8.148, 22.654], [3.422, 1.344, 20.021], [0.036, 0.232, 23.748], [8.779, 5.308, 20.217], [3.426, 6.714, 20.011], [-0.014, 7.896, 18.621], [5.285, 9.576, 24.186], [4.994, 10.197, 16.768], [8.786, 4.328, 24.179], [1.784, 0.075, 20.351], [1.603, 3.827, 18.623], [8.76, 0.109, 20.431], [0.087, 6.42, 19.995], [5.286, 1.516, 24.119], [7.036, 4.016, 22.362], [5.282, 6.767, 24.126], [7.117, 8.597, 15.876], [6.473, 10.06, 15.019], [-0.02, 0.054, 13.05], [-0.016, 5.099, 18.433], [8.876, 6.412, 15.962], [2.666, 8.953, 16.69], [9.002, 2.075, 13.77], [3.438, 7.321, 16.794], [5.122, 7.573, 17.324], [10.2, 4.821, 13.989], [7.742, 2.934, 14.87], [0.081, 7.57, 13.924], [5.572, 9.064, 18.709], [-0.039, 2.59, 18.524], [1.684, 2.623, 20.458], [8.445, 3.62, 16.424], [2.953, 1.056, 15.561], [5.647, 8.034, 20.405], [7.985, 6.634, 13.382], [9.438, 6.349, 14.331], [6.733, 3.616, 13.414], [3.745, 9.2, 12.759], [0.67, 9.321, 14.31], [6.78, 1.487, 15.473], [6.071, 5.451, 15.415], [2.616, 2.777, 15.364]]}, "run_times": ["melt and quench of 2 cells with the learned potential PET-MAD, 64 runs (170 atoms): 2,487 to 5,472 s each on 4 vCPUs (AMD EPYC, Intel Xeon).", "r²SCAN relaxation, 128 runs (170 atoms): 121 to 1,749 s each on 16 vCPUs (AMD EPYC, Intel Xeon).", "HSE06 single point, 4 runs (170 atoms): 461 to 986 s each on 16 vCPUs (AMD EPYC, Intel Xeon)."]}